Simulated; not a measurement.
{"formula": "V2WMn3", "space_group": "P4/mmm", "property": "relaxed structure and formation energy", "method": {"name": "r²SCAN", "program": "dft", "known_error": "On magnetic metals in our tests, it missed measured formation enthalpies by 0.08 eV per atom and volumes by 2% on average. Its competing phases and elements may have used any of our builds. Put on one zero, their energies agreed within 0.13 meV per atom in nine of ten, but about one magnetic run in fifty ended in another state."}, "notes": ["A learned potential took the relaxation's first steps, and DFT finished it. No distortion of lower symmetry was looked for, except any that an order of spins or orbitals brings, so the crystal may be unstable against one.", "The values with spin–orbit coupling rest on a further run, with no atom moved and the spins started along c. All the others leave it out.", "The hull is built from a list of measured and predicted phases of these elements, in the same method. Most of those were relaxed by a learned potential and then loosely by DFT, which in a few left the potential's cell as it was.", "In our tests the cohesive energies of 22 transition metals missed by 0.4 eV per atom on average, and a compound carries its elements' errors in proportion.", "The states at the Fermi level are averaged over about 0.1 eV.", "A label such as Mn1 counts that element's sites, in the structure's order.", "The formation energy is relative to bcc V, bcc W and antiferromagnetic δ-Mn (lower in r²SCAN than its usual form).", "Our list of phases has no other structure of this formula, so none was compared.", "r²SCAN can give a metal moments that are too large, or that the real one lacks, and can choose the wrong order.", "r²SCAN's large moments on V made several metals' volumes over 5% too large in our tests."], "values": {"formation_energy_eV_per_atom": -0.051, "energy_above_hull_meV_per_atom": 105, "cohesive_energy_eV_per_atom": 4.55, "band_gap_eV": 0.0, "states_at_fermi_level_per_eV_per_atom": 0.69, "unenhanced_sommerfeld_coefficient_mJ_per_K2_per_mol_of_atoms": 1.63, "density_g_per_cm3": 9.35, "volume_Å3_per_atom": 13.33, "magnetic_order": "ferrimagnetic", "kind_of_order_is_decided_in_this_method": true, "net_moment_μB_per_formula_unit": 2.06, "formation_energy_with_spin_orbit_eV_per_atom": -0.051, "band_gap_with_spin_orbit_eV": 0.0, "states_at_fermi_level_with_spin_orbit_per_eV_per_atom": 0.64, "dimensions_of_bonding": 3, "is_polar": false, "nearest_neighbours_Å": {"V–Mn": 2.55, "W–Mn": 2.64}, "neighbours": {"V": "8 Mn (4 at 2.55 and 4 at 2.58 Å), 5 V (4 at 2.96 and 1 at 3.01 Å) and 1 W at 3.06 Å", "W": "8 Mn at 2.64 Å, 4 W at 2.96 Å and 2 V at 3.06 Å", "Mn1": "8 V at 2.58 Å and 6 Mn at 2.96 Å", "Mn2": "4 V at 2.55 Å, 4 W at 2.64 Å and 5 Mn at 2.96 Å"}, "lowest_mixture_of_other_formulas": [{"formula": "VMn2", "space_group": "I4/mmm", "share_of_atoms": 0.571, "formation_energy_eV_per_atom": -0.161, "structure_is_by_analogy": true}, {"formula": "VMn", "space_group": "Pm-3m", "share_of_atoms": 0.238, "formation_energy_eV_per_atom": -0.224, "structure_is_from": "the Materials Project"}, {"formula": "VW7", "space_group": "P4/mmm", "share_of_atoms": 0.191, "formation_energy_eV_per_atom": -0.056, "structure_is_from": "OQMD"}], "energy_above_that_mixture_meV_per_atom": 105}, "structure": {"cell": {"a": 2.959, "c": 9.135}, "sites": [["V", "2g", 0, 0, 0.3351], ["W", "1a", 0, 0, 0], ["Mn", "1d", 0.5, 0.5, 0.5], ["Mn", "2h", 0.5, 0.5, 0.1755]], "relaxed_in": "r²SCAN", "before_relaxation": {"source": "a calculated one from the Alexandria database", "space_group": "P4/mmm", "cell": {"a": 2.906, "c": 8.829}, "sites": [["V", "2g", 0, 0, 0.3386], ["W", "1a", 0, 0, 0], ["Mn", "1d", 0.5, 0.5, 0.5], ["Mn", "2h", 0.5, 0.5, 0.1785]]}}, "run_times": {"relaxation_and_ground_state": ["The learned potential PET-OMat, first guess at the structure, which DFT may not use (6 atoms): 9 s on 4 vCPUs (AMD EPYC).", "r²SCAN single point, 8 runs (spin-polarised): from 16 s (6 atoms, 128 k-points) to 2.7 min (12 atoms, 196 k-points, light settings) on 4 vCPUs, summing to 14 min.", "r²SCAN single point, 2 runs (12 atoms, 216 k-points, spin-polarised, light settings): 52 s to 2.0 min each on 16 vCPUs (AMD EPYC).", "r²SCAN relaxation, 2 runs (6 atoms, 486 k-points, 7 steps): 17 s and 22 s (spin-polarised) on 4 vCPUs (AMD EPYC).", "r²SCAN relaxation (6 atoms, 1,152 k-points, 5 steps): 5 s on 16 vCPUs (AMD EPYC).", "r²SCAN single point, 29 runs: from 6 s (6 atoms, 392 k-points, light settings) to 44 s (12 atoms, 216 k-points, spin-polarised, light settings) on 4 vCPUs, summing to 8.1 min.", "r²SCAN single point, 2 runs (12 atoms, 200 k-points, spin-polarised, light settings): 10 to 12 s each on 16 vCPUs (AMD EPYC).", "r²SCAN single point with band energies (6 atoms, 1,152 k-points, bands at 247 k-points, spin-polarised): 13 s on 16 vCPUs (AMD EPYC).", "r²SCAN single point with density of states (6 atoms, 288 k-points, 2,304-point k-mesh for the density of states, spin-polarised): 23 s on 4 vCPUs (AMD EPYC).", "r²SCAN+SOC single point with density of states (6 atoms, 288 k-points, 2,304-point k-mesh for the density of states): 13 s on 16 vCPUs (AMD EPYC).", "Together these used 2.5 vCPU-hours."]}}